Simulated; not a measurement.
{"formula": "C4H10BrNO", "space_group": "P2_1/c", "property": "electric field gradients and quadrupole couplings", "method": {"name": "r²SCAN+rVV10", "program": "dft", "known_error": "In our tests on 74 crystals, 83 quadrupole couplings of various elements lay typically 10% from the measured ones, and within 25% four times in five, though small ones can be far off."}, "notes": ["The gradients are for atoms at rest. Vzz is the tensor's principal value of largest size. A coupling is the size of eQVzz/h, for the isotope's tabulated quadrupole moment Q (Stone, IAEA, INDC(NDS)-0833, 2021). A site's number counts its element's sites in the structure's order.", "Our tests had no ²H, and no ¹⁴N in a molecule. Where water or a CH₃, NH₃ or NH₄ group turns, a measured coupling is an average, and can be far smaller.", "The remaining notes are on the crystal's structure and ground state.", "In a crystal of molecules, the gap in r²SCAN+rVV10 was typically 35 to 45% narrower than by G₀W₀ in our tests."], "caution": "Some of these results are doubtful; see the notes after them.", "structure": {"cell": {"a": 6.037, "b": 10.209, "c": 10.052, "beta": 100.67}, "sites": [["C", "4e", 0.1763, 0.2132, 0.2322], ["C", "4e", 0.1781, 0.527, 0.7079], ["C", "4e", 0.3109, 0.22, 0.1197], ["C", "4e", 0.3121, 0.5073, 0.5966], ["H", "4e", -0.0037, 0.2193, 0.1909], ["H", "4e", -0.0018, 0.531, 0.6663], ["H", "4e", 0.1068, 0.0766, 0.3717], ["H", "4e", 0.2241, 0.2096, 0.8069], ["H", "4e", 0.2289, 0.616, 0.7651], ["H", "4e", 0.269, 0.1893, 0.5637], ["H", "4e", 0.2732, 0.5864, 0.5231], ["H", "4e", 0.3815, 0.083, 0.3579], ["H", "4e", 0.4925, 0.2188, 0.1609], ["H", "4e", 0.4937, 0.5098, 0.6384], ["O", "4e", 0.2553, 0.1136, 0.0281], ["N", "4e", 0.2163, 0.0852, 0.304], ["Br", "4e", 0.2474, 0.6243, 0.0693]], "relaxed_in": "r²SCAN+rVV10", "starting_structure": "a measured one from the Crystallography Open Database"}, "values": {"sites": {"C1": {"Vzz_1e21_V_per_m2": 3.72, "asymmetry": 0.14}, "C2": {"Vzz_1e21_V_per_m2": 3.74, "asymmetry": 0.16}, "C3": {"Vzz_1e21_V_per_m2": 3.78, "asymmetry": 0.34}, "C4": {"Vzz_1e21_V_per_m2": 3.75, "asymmetry": 0.33}, "H1": {"Vzz_1e21_V_per_m2": 2.68, "asymmetry": 0.07, "isotope": "2H", "quadrupole_coupling_size_MHz": 0.185, "highest_NQR_line_MHz": 0.142}, "H2": {"Vzz_1e21_V_per_m2": 2.69, "asymmetry": 0.05, "isotope": "2H", "quadrupole_coupling_size_MHz": 0.186, "highest_NQR_line_MHz": 0.141}, "H3": {"Vzz_1e21_V_per_m2": 2.67, "asymmetry": 0.05, "isotope": "2H", "quadrupole_coupling_size_MHz": 0.185, "highest_NQR_line_MHz": 0.141}, "H4": {"Vzz_1e21_V_per_m2": 2.64, "asymmetry": 0.07, "isotope": "2H", "quadrupole_coupling_size_MHz": 0.182, "highest_NQR_line_MHz": 0.14}, "H5": {"Vzz_1e21_V_per_m2": 2.72, "asymmetry": 0.04, "isotope": "2H", "quadrupole_coupling_size_MHz": 0.188, "highest_NQR_line_MHz": 0.143}, "H6": {"Vzz_1e21_V_per_m2": 2.73, "asymmetry": 0.08, "isotope": "2H", "quadrupole_coupling_size_MHz": 0.189, "highest_NQR_line_MHz": 0.146}, "H7": {"Vzz_1e21_V_per_m2": 2.69, "asymmetry": 0.07, "isotope": "2H", "quadrupole_coupling_size_MHz": 0.186, "highest_NQR_line_MHz": 0.142}, "H8": {"Vzz_1e21_V_per_m2": 2.47, "asymmetry": 0.04, "isotope": "2H", "quadrupole_coupling_size_MHz": 0.171, "highest_NQR_line_MHz": 0.13}, "H9": {"Vzz_1e21_V_per_m2": 2.58, "asymmetry": 0.08, "isotope": "2H", "quadrupole_coupling_size_MHz": 0.178, "highest_NQR_line_MHz": 0.137}, "H10": {"Vzz_1e21_V_per_m2": 2.58, "asymmetry": 0.08, "isotope": "2H", "quadrupole_coupling_size_MHz": 0.178, "highest_NQR_line_MHz": 0.137}, "O": {"Vzz_1e21_V_per_m2": -19.1, "asymmetry": 0.84, "isotope": "17O", "quadrupole_coupling_size_MHz": 11.8, "highest_NQR_line_MHz": 3.2}, "N": {"Vzz_1e21_V_per_m2": -1.98, "asymmetry": 0.92, "isotope": "14N", "quadrupole_coupling_size_MHz": 0.98, "highest_NQR_line_MHz": 0.96}, "Br": {"Vzz_1e21_V_per_m2": 5.74, "asymmetry": 0.57, "Vzz_axis": "at 20° to the line to its nearest atom, an H", "isotope": "79Br", "quadrupole_coupling_size_MHz": 42.9, "highest_NQR_line_MHz": 22.6}}}, "ground_state": {"method": "r²SCAN+rVV10", "program": "dft", "energy_above_hull_meV_per_atom": 153, "magnetic_order": "none"}, "notes_on_the_results": {"notes": ["By Löwdin's projections, Br's p orbital along the axis of Vzz holds 1.85 electrons, and the two across it 1.94 each on average. These counts move charge from anions to cations, so they compare only between sites with like neighbours, and to about 0.03 electron. In our tests an imbalance of under 0.2 electron followed the gradient poorly.", "Where the asymmetry is near 1, Vzz's sign and axis say little."]}, "run_times": {"this_property": ["r²SCAN+rVV10 single point with electric field gradients (68 atoms, 60 k-points): 17 s on 16 vCPUs (AMD EPYC).", "r²SCAN+rVV10 single point (68 atoms, 60 k-points): 30 s on 16 vCPUs (AMD EPYC).", "Together these used 13 vCPU-minutes."]}}